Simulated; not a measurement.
{"formula": "BaCoIn6", "space_group": "P4/mmm", "property": "plasma frequency and Fermi velocity", "method": {"name": "r²SCAN", "program": "The DFT code and BoltzTraP2 26.3.1", "known_error": "In our tests on 28 metals, its plasma frequencies missed the measured ones by 13% in the median and were mostly too high, most of all in the magnets Fe and FeSn, at 1.7 and 2.6 times the measured."}, "notes": ["BoltzTraP2 interpolated the bands from 825 irreducible k-points. The sums over the Fermi surface are at 300 K, without spin–orbit coupling. The plasma frequency is Drude's, unscreened. All electrons are taken to have one mean free path λ, which isn't calculated. Correlations that make electrons heavier are left out.", "These are the figures of the magnetic order that is given, and can change much with that order.", "The remaining notes are on the crystal's structure and ground state.", "r²SCAN puts the magnetic metals Cr, Fe and Co too low in energy beside many of their compounds, so one that has been made can seem unstable, most of all where that element is among its competing phases."], "caution": "The crystal's structure or ground state is in some doubt; see the notes after the results.", "structure": {"cell": {"a": 4.811, "c": 9.082}, "sites": [["Ba", "1a", 0, 0, 0], ["Co", "1b", 0, 0, 0.5], ["In", "2h", 0.5, 0.5, 0.1536], ["In", "4i", 0, 0.5, 0.3391]], "relaxed_in": "r²SCAN", "starting_structure": "a guess, made by putting other elements into a known structure and scaling its cell"}, "values": {"plasma_frequency_eV": 3.76, "rms_fermi_velocity_1e5_m_per_s": 7.49, "resistivity_times_mean_free_path_1e-16_ohm_m2": 27.7, "lowest_plasma_frequency_eV": 3.44, "highest_plasma_frequency_eV": 3.91, "resistivity_times_mean_free_path_along_best_axis_1e-16_ohm_m2": 26.2, "resistivity_times_mean_free_path_along_worst_axis_1e-16_ohm_m2": 31.2}, "ground_state": {"method": "r²SCAN", "program": "dft", "energy_above_hull_meV_per_atom": 63, "magnetic_order": "antiferromagnetic"}, "notes_on_the_results": {"notes": ["The plasma frequency is 3.91 eV in the ab plane and 3.44 along c, with a root mean square of 3.76. On their own k-mesh, these sums have 0.25 states per eV and atom at the Fermi level.", "The resistivity times λ is 26.2 × 10⁻¹⁶ Ω m² in the ab plane and 31.2 along c, with a harmonic mean of 27.7.", "The remaining notes are on the crystal's structure and ground state.", "Only some starts reach its moments, and DFT often gives such a metal moments that the real one lacks, so this one's may not be real."]}, "run_times": {"this_property": ["r²SCAN single point with band energies, 10 runs (16 atoms, 200 k-points, spin-polarised): from 26 s (bands at 60 k-points) to 1.7 min (bands at 320 k-points) on 16 vCPUs, summing to 12 min.", "BoltzTraP2, band interpolation and Boltzmann transport, 5 runs (16 atoms, 14 bands): from 5 s (30 irreducible k-points) to 10 s (825 irreducible k-points) on 4 vCPUs (AMD EPYC), summing to 36 s.", "Together these used 3.2 vCPU-hours."]}}